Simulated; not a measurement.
{"formula": "Na2PtH6", "space_group": "Fm-3m", "property": "lattice thermal conductivity", "of": {"temperature_K": 300}, "method": {"name": "the phonons' Boltzmann equation with three-phonon, four-phonon and isotope scattering, and wave-like tunnelling between branches, on forces from r²SCAN", "program": "The DFT code, phono3py 4.13 and FourPhonon 1.3, with our own scripts for the force constants", "known_error": "In our tests near 300 K, some in PBEsol, crystals that were too anharmonic for this method or had imaginary modes came out at 0.3 to 4 times the measured value."}, "notes": ["The crystal is taken as perfectly ordered, and any mixing of its elements on one kind of site, as in a solid solution, would usually lower the conductivity, and greatly if their masses differ widely.", "Wavevectors q are in the reciprocal axes of the conventional cell.", "The values leave out spin–orbit coupling.", "The remaining notes are on the crystal's structure and ground state.", "The gap in r²SCAN is typically 20 to 30% too narrow, by our tests.", "With spin–orbit coupling a gap in r²SCAN is usually too narrow, so it needn't be nearer the real one than the gap without."], "caution": "Some of these results are doubtful; see the notes after them.", "structure": {"cell": {"a": 7.266}, "sites": [["Na", "8c", 0.25, 0.25, 0.25], ["Pt", "4a", 0, 0, 0], ["H", "24e", 0.2251, 0, 0]], "relaxed_in": "r²SCAN", "starting_structure": "a calculated one from the Materials Project"}, "values": {"conductivity_W_per_m_K": null}, "ground_state": {"method": "r²SCAN", "program": "dft", "energy_above_hull_meV_per_atom": 0, "magnetic_order": "none"}, "notes_on_the_results": {"notes": ["The conductivity isn't settled, since the calculation gives its phonons a mean width of 16.7% of their frequencies, counting none as over 100%, which is too wide for the method, whose limit is 8%. That width may be the method's error, since the crystal has stiff bonds, with phonons up to 2165 cm⁻¹, and where such bonds swing, as in a molecular ion, this method can overstate four-phonon scattering. Without four-phonon scattering, whose calculated rates are unsure once they are so high, the mean width would be 1.2%. The fitted force constants give no imaginary phonon.", "The solution itself came to 3.97 W/(m K), as a mean over directions. That and the figures below may be far off, and count as no values. In our tests, crystals that were too anharmonic mostly came out at 0.4 to 0.9 times their measured conductivities, but CuI at 4 times. The force constants were fitted to the forces in 56 randomly displaced supercells, with Born charges found by perturbation theory with r²SCAN.", "The heat capacity is 1.97 MJ/(m³ K). In displacements as large as classical thermal motion's, the cubic forces are 19% of the harmonic ones. The strongest bonds set that figure, which says little of a loosely held atom. Over all the modes, most of which carry little heat, the phonons' widths are on average 16.7% of their frequencies, and would be 1.2% without four-phonon scattering. Four-phonon collisions make 17% of the scattering of those that carry the heat.", "Half of the heat is carried by phonons below 44 cm⁻¹, and nine tenths below 78, in a spectrum that reaches 2165 and whose widest gap runs from 918 to 1782. Half is carried by free paths of over 28 nm, in modes that hold 1.9% of the heat capacity. Half is carried by phonons that are faster than 1.8 km/s, and half by those that live longer than 17 ps. These medians follow whichever modes still carry the heat, so more scattering can raise them.", "By frequency, in steps of 20 cm⁻¹ from zero, the shares of the heat are 9, 34, 33, 15, 2, 0 and 3%, with 4% above 140. By branch, counted from the lowest at each wavevector, the first 6 carry 33, 28, 32, 1, 1 and 2%, and the other 21 together 2%.", "These are the 8 modes with the largest shares of the heat on this mesh of 1,331 wavevectors, each with its number of equivalent wavevectors, its frequency, speed and lifetime, and their joint share: branch 3 at q = (2/11, 0, 0), ×6, 27 cm⁻¹, 3.1 km/s, 90 ps, 8.3%; branch 1 at q = (2/11, 2/11, 0), ×12, 22 cm⁻¹, 1.8 km/s, 93 ps, 4.9%; branch 3 at q = (3/11, 1/11, 1/11), ×24, 44 cm⁻¹, 2.9 km/s, 19 ps, 4.7%; branch 1 at q = (1/11, 1/11, 1/11), ×8, 14 cm⁻¹, 1.9 km/s, 68 ps, 3.4%; branch 2 at q = (1/11, 1/11, 1/11), ×8, 14 cm⁻¹, 1.9 km/s, 68 ps, 3.4%; branch 3 at q = (1/11, 1/11, 1/11), ×8, 25 cm⁻¹, 3.4 km/s, 22 ps, 3.4%; branch 1 at q = (5/11, 3/11, 1/11), ×48, 45 cm⁻¹, 1.6 km/s, 22 ps, 2.6%; branch 3 at q = (2/11, 2/11, 0), ×12, 39 cm⁻¹, 3.0 km/s, 18 ps, 2.5%. The modes nearest Γ also stand for the longer waves that the mesh misses, so their shares, and those of the lowest frequencies, depend on the mesh. The four-phonon rates are sampled at random, so the lifetime and share of a mode that is scattered mostly that way can be far off.", "It would be 29% higher without four-phonon scattering, the same with one isotope of each element, and 2% lower by relaxation times, which treat every collision as resisting the flow. Tunnelling between modes gives 12% of it, or 0.48 W/(m K), which is left out of the shares of the heat above. Our own correction for the longest sound waves, which phono3py's mesh samples poorly, gives 10% of the conductivity. In grains of 100 nm, whose walls scatter every phonon, it is 2.90 W/(m K), or 73% as much. That includes 0.48 W/(m K) of tunnelling, which was calculated again with the walls' scattering added to the modes' widths. Of the heat in those grains, tunnelling aside, half is carried below 50 cm⁻¹ and nine tenths below 89, and the lowest three branches carry 90%. Tunnelling isn't calculated again for the mean values without four-phonon scattering and with one isotope of each element, but is held at 0.48 W/(m K).", "By the fitted force constants, the lowest optical mode at Γ is 137 cm⁻¹, with 81% of its kinetic energy on Na and 19% on Pt; and the lowest mode of the waves that double the cell, at L, is 52 cm⁻¹, moving the atoms mostly across the wavevector, with 88% of its kinetic energy on Pt. A mode can be low because its atoms are heavy, so these shares needn't show which atom is held most loosely.", "At 300 K its phonons are strongly damped. Heat then also shifts their frequencies, which is left out, and can change the value by a third or more. The widths and the four-phonon share may be too high, and the conductivity too low, since the crystal has stiff bonds, with phonons up to 2165 cm⁻¹, and where such bonds swing, as in a molecular ion, this method can overstate four-phonon scattering. Hydrogen's zero-point motion is large, and its effect on the force constants is left out. In our test, r²SCAN gave LiH 1.5 times its measured conductivity, and NaH 3 times a pressed pellet's.", "A separate calculation of its harmonic spectrum, by frozen waves, found no imaginary mode at its own wavevectors."]}, "run_times": {"this_property": ["Drawing of randomly displaced supercells: 1 s on 4 vCPUs (AMD EPYC).", "r²SCAN single point, 36 runs: from 9 s (27 atoms, 24 k-points) to 14 s (45 atoms, 12 k-points) on 4 vCPUs (AMD EPYC), summing to 6.6 min.", "r²SCAN single point, 24 runs: from 5 s (36 atoms, 24 k-points) to 12 s (45 atoms, 36 k-points) on 16 vCPUs (AMD EPYC), summing to 2.9 min.", "r²SCAN DFPT permittivity and Born charges with their ground state (9 atoms, 5×5×5 k-mesh, further k-points of its own for the field's response): 9 s on 4 vCPUs (AMD EPYC).", "phono3py and FourPhonon, phonon Boltzmann transport with three-phonon scattering and randomly sampled four-phonon processes, after a fit of force constants to given forces (9 atoms, 1,331 three-phonon q-points): 51 s on 16 vCPUs (AMD EPYC).", "Together these used 86 vCPU-minutes."]}}